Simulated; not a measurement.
{"material": "amorphous Si₇₂Ge₂₁B₇ oxide", "family": "silicate glasses and oxynitrides", "design": {"base": "Si", "second": "Ge", "second_percent": 21, "third": "B", "third_percent": 7, "fourth": null, "fourth_percent": 0, "nitrogen": 0}, "nominal_atomic_percent": {"B": 2.36, "Ge": 7.08, "O": 66.27, "Si": 24.28}, "method": "One cell of this glass, which learned potentials quenched from the melt and DFT then relaxed. One cell's values scatter about the glass's. Springs kept the hot anions from pairing. So fast a quench leaves more disorder than a real glass has, and the composition may really crystallise or unmix. VASP then calculated the cells in r²SCAN+rVV10 at one k-point, without spin. A cell counts as relaxed if no force is over 0.15 eV/Å. A learned potential proposes how the ions follow a strain or a field, and directions in which it slides are pinned. That can leave one cell's modulus a fifth too high. The moduli are Voigt's averages, an upper bound. Neighbours are counted within 1.32 times the cation's usual distance to its three nearest anions, and their means are over the cations. The mean bond length averages each kind of bond's median. The formation energy is from the elements' crystals and molecules, whose runs had their own cutoff and k-meshes, with no correction. The electrons' responses are plain r²SCAN's. The spectrum is of independent electrons on a finer mesh, with the empty bands raised by HSE06's shift. Tauc's line is fitted where α is 30,000 to 100,000 per cm, and no gap is given where it ends well below the cells' lowest transitions. The index is at 633 nm, from ε∞ in a finite field, with that spectrum's dispersion.", "check_against_measurements": {"summary": "Against measurements on dense films and bulk glasses of oxides and oxynitrides, this method's mean error, and its root-mean-square error in a change, were: density 1% low and 5% (45 cases); Young's modulus 18% low and 21% (29 cases); index 1% high and 3% (34 cases); dielectric constant κ 3% low and 37% (76 cases); Tauc gap 13% low and 23% (31 cases, and 1 with no value). Over amorphous materials of all sorts, they were 1% high and 2% for 50 bond lengths, and 1% high and 13% for 53 coordination numbers. No formation energy or thermal conductivity was compared.", "properties": {"density": {"bar": "met", "least_change_taken_as_resolved": "12%"}, "Young's modulus": {"bar": "missed, with an error in a change of 21% (23% among films), against a bar of 11% and 64% for predicting no change", "least_change_taken_as_resolved": "26%"}, "refractive index": {"bar": "missed, with an error in a change of 4.1% among films, against a bar of 3.5% and 19% for predicting no change", "least_change_taken_as_resolved": "7%"}, "dielectric constant κ": {"bar": "missed, with an error in a change of 37% (45% among films), against a bar of 15% and 90% for predicting no change", "least_change_taken_as_resolved": "57%"}, "Tauc gap": {"bar": "missed, with an error in a change of 23%, against a bar of 9% and 39% for predicting no change", "least_change_taken_as_resolved": "26%"}, "mean bond length": {"bar": "missed, with an error in a change of 2.7% among films, against a bar of 2% and 22% for predicting no change", "least_change_taken_as_resolved": "4%"}, "mean coordination number": {"bar": "missed, with an error in a change of 13% (15% among films), against a bar of 10% and 69% for predicting no change", "least_change_taken_as_resolved": "17%"}}}, "atoms_in_the_cell": {"B": 2, "Ge": 7, "O": 65, "Si": 24}, "density_g_per_cm3": 2.422, "youngs_modulus_gpa": 54.627, "mean_coordination": 3.939, "mean_bond_length_angstrom": 1.635, "formation_energy_ev_per_atom": -2.677, "static_dielectric_constant": 3.889, "refractive_index": 1.473, "tauc_gap_ev": 6.339, "bulk_modulus_gpa": 31.471, "shear_modulus_gpa": 22.56, "electronic_dielectric_constant": 2.146, "hse06_gap_between_levels_at_gamma_ev": 6.359, "failures": [], "structure_from_the_learned_potential": {"cubic_cell_side_angstrom": 11.616, "positions_angstrom": {"B": [[6.31, 3.735, 4.513], [2.771, 7.664, 4.3]], "Ge": [[1.143, 3.435, 9.327], [9.972, 8.541, 9.832], [9.665, 1.104, 10.04], [6.689, 8.489, 4.813], [5.858, 10.046, 8.756], [7.721, 9.268, 1.771], [10.147, 4.283, 10.679]], "O": [[0.026, 3.013, 8.104], [6.997, 6.964, 9.902], [0.242, 4.547, 10.33], [4.657, 2.737, 10.205], [3.715, 6.746, 4.682], [9.231, 3.472, 7.162], [4.168, 11.172, 4.091], [1.328, 1.849, 1.402], [2.797, 11.359, 1.854], [5.236, 0.941, 2.148], [8.466, 9.199, 10.422], [7.023, 8.033, 0.733], [9.542, 10.185, 7.034], [5.929, 9.389, 10.366], [2.874, 4.051, 1.668], [7.202, 3.831, 5.543], [4.136, 9.951, 8.61], [9.479, 2.812, 10.057], [5.577, 3.325, 1.013], [9.694, 6.599, 1.934], [10.226, 4.39, 3.388], [0.416, 5.558, 1.895], [1.033, 11.177, 11.516], [6.674, 4.409, 10.464], [5.346, 9.35, 5.589], [3.151, 1.924, 3.281], [9.147, 0.113, 2.537], [9.44, 0.419, 11.605], [1.731, 7.263, 3.52], [7.565, 1.781, 1.29], [1.112, 3.506, 3.486], [4.306, 5.152, 11.406], [8.124, 8.274, 5.808], [2.742, 3.71, 8.568], [1.75, 10.892, 8.863], [11.285, 3.464, 5.613], [3.178, 10.874, 6.469], [4.684, 5.906, 2.348], [10.511, 1.145, 6.727], [7.117, 9.175, 7.924], [7.305, 10.784, 1.015], [11.303, 9.637, 9.786], [10.209, 11.137, 4.733], [9.087, 5.43, 9.926], [11.25, 0.638, 9.551], [0.286, 8.121, 1.537], [9.491, 7.95, 8.234], [3.596, 1.053, 8.407], [10.363, 7.473, 11.162], [6.916, 2.448, 7.75], [9.994, 4.223, 0.79], [7.299, 5.059, 7.988], [6.538, 2.866, 3.481], [6.095, 0.054, 8.181], [10.718, 1.831, 3.648], [6.282, 6.898, 4.247], [9.468, 9.134, 1.6], [2.848, 8.959, 4.709], [5.197, 4.535, 4.518], [8.04, 0.506, 6.309], [8.484, 0.545, 8.916], [1.967, 2.126, 10.225], [2.563, 6.664, 1.074], [0.178, 11.348, 2.462], [7.154, 9.395, 3.398]], "Si": [[10.527, 0.272, 3.326], [1.272, 6.926, 2.012], [6.2, 2.237, 2.022], [7.394, 0.907, 7.77], [10.647, 2.753, 6.898], [0.564, 10.991, 9.964], [7.645, 3.744, 7.091], [8.564, 8.901, 7.249], [10.464, 5.177, 2.006], [4.955, 6.02, 3.94], [7.506, 5.462, 9.559], [2.12, 2.85, 2.427], [11.237, 3.293, 4.03], [1.306, 0.206, 1.364], [3.839, 0.514, 2.847], [3.353, 2.355, 9.334], [5.311, 3.897, 11.142], [10.346, 7.869, 1.136], [9.581, 11.555, 6.168], [3.608, 5.428, 1.229], [8.354, 0.388, 1.178], [7.106, 8.347, 10.745], [3.903, 10.077, 5.243], [3.148, 11.128, 8.08]]}}, "structure_relaxed_by_dft": {"cubic_cell_side_angstrom": 11.544, "positions_angstrom": {"B": [[6.304, 3.696, 4.446], [2.774, 7.596, 4.254]], "Ge": [[1.155, 3.431, 9.331], [9.893, 8.445, 9.796], [9.604, 1.09, 9.984], [6.658, 8.434, 4.79], [5.802, 9.949, 8.69], [7.65, 9.238, 1.773], [10.072, 4.278, 10.644]], "O": [[0.003, 3.021, 8.138], [6.933, 6.916, 9.853], [0.257, 4.529, 10.357], [4.659, 2.687, 10.159], [3.72, 6.696, 4.674], [9.167, 3.438, 7.136], [4.19, 11.12, 4.049], [1.292, 1.844, 1.395], [2.783, 11.287, 1.831], [5.23, 0.93, 2.073], [8.397, 9.144, 10.367], [6.962, 7.976, 0.76], [9.488, 10.114, 7.051], [5.856, 9.329, 10.315], [2.842, 4.051, 1.598], [7.175, 3.828, 5.486], [4.085, 9.838, 8.513], [9.412, 2.797, 10.037], [5.549, 3.357, 1.029], [9.606, 6.607, 2.026], [10.16, 4.367, 3.417], [0.376, 5.535, 1.851], [1.027, 11.1, 11.434], [6.682, 4.355, 10.388], [5.311, 9.284, 5.572], [3.166, 1.935, 3.221], [9.06, 0.165, 2.555], [9.442, 0.377, 0.004], [1.756, 7.154, 3.467], [7.541, 1.8, 1.189], [1.131, 3.517, 3.474], [4.302, 5.142, 11.276], [8.111, 8.212, 5.756], [2.744, 3.692, 8.544], [1.716, 10.797, 8.779], [11.267, 3.447, 5.627], [3.135, 10.81, 6.393], [4.629, 5.926, 2.296], [10.459, 1.132, 6.723], [7.055, 9.066, 7.863], [7.245, 10.741, 0.991], [11.233, 9.527, 9.753], [10.145, 11.041, 4.726], [9.059, 5.412, 9.808], [11.169, 0.608, 9.454], [0.28, 8.109, 1.543], [9.43, 7.845, 8.196], [3.566, 1.026, 8.355], [10.256, 7.388, 11.148], [6.831, 2.443, 7.682], [9.84, 4.242, 0.82], [7.234, 5.057, 7.909], [6.56, 2.8, 3.445], [6.028, 0.027, 8.105], [10.697, 1.812, 3.671], [6.274, 6.853, 4.176], [9.401, 9.131, 1.613], [2.843, 8.909, 4.61], [5.181, 4.482, 4.411], [7.988, 0.499, 6.272], [8.385, 0.555, 8.888], [1.968, 2.094, 10.202], [2.518, 6.644, 0.977], [0.159, 11.257, 2.443], [7.084, 9.395, 3.398]], "Si": [[10.456, 0.264, 3.327], [1.258, 6.889, 1.962], [6.194, 2.228, 1.973], [7.317, 0.904, 7.721], [10.596, 2.741, 6.899], [0.548, 10.894, 9.891], [7.589, 3.73, 7.034], [8.52, 8.813, 7.218], [10.355, 5.171, 2.038], [4.936, 5.982, 3.885], [7.469, 5.436, 9.479], [2.112, 2.856, 2.389], [11.195, 3.283, 4.042], [1.286, 0.198, 1.351], [3.845, 0.516, 2.797], [3.346, 2.321, 9.293], [5.306, 3.875, 11.064], [10.262, 7.846, 1.18], [9.53, 11.472, 6.163], [3.582, 5.428, 1.159], [8.318, 0.395, 1.157], [7.036, 8.293, 10.701], [3.885, 10.017, 5.183], [3.113, 11.037, 8.006]]}}, "run_times": ["melt and quench on the learned potential PET-MAD-S 1.6 (with VASP's single points, to correct its pressure), 6 runs (98 to 103 atoms): 5,920 to 9,894 s each on 4 vCPUs (AMD EPYC).", "r²SCAN+rVV10 relaxation in VASP, 6 runs (98 to 103 atoms): 536 to 1,106 s each on 16 vCPUs (AMD EPYC, Intel Xeon).", "r²SCAN response to a field in VASP, 4 runs (98 to 103 atoms): 1,626 to 3,904 s each on 16 vCPUs (AMD EPYC).", "r²SCAN response to a field in VASP (again, by damped steps, as the Born charges had missed their sum rule), 2 runs (98 atoms): 1,422 to 2,414 s each on 16 vCPUs (AMD EPYC, Intel Xeon).", "r²SCAN+rVV10 force constants in VASP, 4 runs (98 to 103 atoms): 854 to 1,570 s each on 16 vCPUs (AMD EPYC, Intel Xeon).", "r²SCAN+rVV10 elastic constants in VASP, 6 runs (98 to 103 atoms): 2,021 to 4,188 s each on 16 vCPUs (AMD EPYC).", "HSE06 levels in VASP, 4 runs (98 to 103 atoms): 205 to 400 s each on 16 vCPUs (AMD EPYC).", "r²SCAN optical spectrum in VASP, 4 runs (98 to 103 atoms): 395 to 1,436 s each on 16 vCPUs (AMD EPYC, Intel Xeon)."]}